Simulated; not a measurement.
{"formula": "NaYTeSe", "space_group": "R3m", "property": "band gap", "method": {"name": "HSE06, without phonons or spin–orbit coupling, but for the values that name the coupling", "program": "dft", "known_error": "In our tests on 150 semiconductors to which it gave 1 to 4 eV, HSE06 missed the measured gap by 0.3 eV on average, and was up to about 1 eV too narrow in ionic ones."}, "notes": ["The change that spin–orbit coupling makes to the gap is from HSE06 made self-consistent with it.", "In our tests on 16 gaps under 4 eV, HSE06 with the coupling was 0.2 eV narrower than measured on average, and it can be 1 eV narrower in an ionic crystal.", "Coordinates of k are in the reciprocal axes of the conventional cell."], "values": {"band_gap_eV": 1.97, "gap_type": "indirect", "valence_top_at": "Γ", "conduction_bottom_at": "zone-boundary point k = (0, 0.5, 1)", "least_direct_gap_eV": 3.03, "least_direct_gap_at": "zone-boundary point k = (0, 0.5, 1)", "band_gap_with_spin_orbit_eV": 1.69, "least_direct_gap_with_spin_orbit_eV": 2.88}, "structure": {"cell": {"a": 4.251, "c": 21.505}, "sites": [["Na", "3a", 0, 0, 0], ["Y", "3a", 0, 0, 0.4884], ["Te", "3a", 0, 0, 0.2401], ["Se", "3a", 0, 0, 0.7508]], "relaxed_in": "r²SCAN+rVV10", "starting_structure": "a calculated one from the Alexandria database"}, "ground_state": {"method": "r²SCAN+rVV10", "program": "dft", "energy_above_hull_meV_per_atom": 16, "band_gap_eV": 1.59, "band_gap_with_spin_orbit_eV": 1.34, "magnetic_order": "none"}, "run_times": {"this_property": ["HSE06 single point with band energies (4 atoms, 108 k-points, bands at 2 k-points): 21 s on 16 vCPUs (Intel Xeon).", "HSE06 single point (4 atoms, 32 k-points): 5 s on 16 vCPUs (Intel Xeon).", "HSE06+SOC single point (4 atoms, 32 k-points): 25 s on 16 vCPUs (Intel Xeon).", "Together these used 14 vCPU-minutes."]}}